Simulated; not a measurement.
{"formula": "Cu3AuAl2", "space_group": "C2/m", "property": "orbital make-up of the electronic states", "method": {"name": "r²SCAN, with Löwdin's projections of the states", "program": "our DFT code", "known_error": "In our tests on 61 crystals, our DFT code and VASP agreed within 0.05 eV on a centre and 1 point on a share nine times in ten, but another choice of orbitals often changes a share by 10 to 60% of itself, and typically moves a centre by 0.1 eV, or by 0.3 for an early metal's d and 0.7 for a metal's p."}, "notes": ["Our DFT code projects the states on free atoms' orbitals, made orthogonal by Löwdin's method, and our own script averages over energy, so counts and shares are approximate.", "A shell's centre is the mean energy of the middle 80% of its filled states, over all its element's atoms, and its marks are the means around their 10% and 90% points. Its count includes its share of the bonds, so a formally empty shell has one too.", "Energies are from the Fermi level, and states are counted down to −12 eV, or −17 for Al 3p. A shell may have gaps between its marks, so its centre is a mean and needn't be a level. Weight in a distant band can pull a mark far out, and the centre too.", "Densities of states are of both spins, and are converged to about 5%, except beside narrow peaks and in dips. Those at the Fermi level are averaged over about 0.1 eV, so beside a steep edge they take in its tail.", "These states are calculated without spin–orbit coupling, which would split Au 5d."], "caution": "Some of these results are doubtful; see the notes after them.", "values": {"filled_shells": {"Cu 3d": {"electrons_per_atom": 9.8, "centre_eV": -3.45, "lower_mark_eV": -4.8, "upper_mark_eV": -2.3}, "Au 5d": {"electrons_per_atom": 9.6, "centre_eV": -6.02, "lower_mark_eV": -7.4, "upper_mark_eV": -3.8}, "Al 3p": {"electrons_per_atom": 2.5, "centre_eV": -4.56, "lower_mark_eV": -8.7, "upper_mark_eV": -0.8}}, "states_at_the_fermi_level_per_eV_per_atom": 0.22, "mean_states_per_eV_per_atom_in_ranges_from_the_fermi_level": {"−1.5 to 0 eV": 0.31, "−0.3 to 0 eV": 0.24, "0 to 0.3 eV": 0.21, "0 to 1.5 eV": 0.24}, "shares_at_the_fermi_level_percent": {"Al 3p": 39, "Cu 3d": 16, "Au 5d": 5, "the rest": 40}, "states_at_the_fermi_level_per_eV_per_atom_of_its_element": {"Cu 3d": 0.073, "Au 5d": 0.061, "Al 3p": 0.26}}, "structure": {"cell": {"a": 11.986, "b": 3.924, "c": 7.905, "beta": 119.03}, "sites": [["Cu", "4i", 0.0465, 0, 0.3878], ["Cu", "4i", 0.2868, 0, 0.6059], ["Cu", "4i", 0.3852, 0, 0.3865], ["Au", "4i", 0.137, 0, 0.1184], ["Al", "4i", 0.1981, 0, 0.839], ["Al", "4i", 0.4785, 0, 0.1596]], "relaxed_in": "r²SCAN", "starting_structure": "a calculated one from the Alexandria database"}, "ground_state": {"method": "r²SCAN", "program": "our DFT code", "energy_above_hull_meV_per_atom": 95, "magnetic_order": "none"}, "notes_on_the_results": {"notes": ["Within 1.5 eV of the Fermi level the density of states, per eV and atom and averaged over about 0.1 eV, is highest (0.38) at −1.15 eV. Within 1.5 eV of the Fermi level it is lowest (0.20) at +0.60 eV.", "The rest of the states lies in shells that aren't named, such as most elements' outer s, or in no orbital, as between the atoms. At the Fermi level it is so large that the named shells are a poor description. Most metals' empty p shells aren't projected on, so their neighbours' counts and shares take in part of that weight."]}, "run_times": {"this_property": ["Our DFT code, r²SCAN single point with density of states (12 atoms, 10×10×10 k-mesh, 19×19×19 k-mesh for the density of states): 3.8 min on 16 vCPUs (Intel Xeon)."]}}